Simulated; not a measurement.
{"formula": "Ca2Ni3RuP4", "space_group": "P-4m2", "property": "magnetic ground state among collinear orders", "method": {"name": "r²SCAN", "program": "dft", "known_error": "On metals of V to Ni other than oxides and halides in our tests, it told rightly whether a magnet has a net moment or is an antiferromagnet in 82 of 96, made strong magnets' net moments 14% too large on average, and gave moments to 13 of 22 that have no magnetic order. Its competing phases and elements may have used any of our builds. Put on one zero, their energies agreed within 0.13 meV per atom in nine of ten, but about one magnetic run in fifty ended in another state."}, "notes": ["The moments are spins alone, and a site's is that within a sphere whose radius is about 0.4 of its atom's shortest bond.", "A label such as Ni1 counts that element's sites, in the structure's order.", "Plain r²SCAN's moments in the antiferromagnetic metals that we tested were about right where the measured ones are large, but 1 to 2 μB too high where those are about 2 μB or less. Plain r²SCAN also gives moments, small or large, to many metals that have no magnetic order."], "caution": "Some of these results are doubtful; see the notes after them.", "values": {"magnetic_order": "antiferromagnetic", "kind_of_order_is_decided_in_this_method": false, "net_moment_μB_per_formula_unit": 0.0, "site_moments_μB": {"Ni1": [0.25, -0.25], "Ru": [0.17, -0.17]}, "list_of_orders": [{"order": "parallel spins", "energy_meV_per_magnetic_atom": 0}, {"order": "the ground state's order (spins opposed in none of the Ni1–Ni1 pairs at 3.96 Å and all at 9.33 Å)", "energy_meV_per_magnetic_atom": 0.0}, {"order": "spins opposed in all of the Ni1–Ni1 pairs at 3.96 Å and none at 9.33 Å (no moment on Ru)", "energy_meV_per_magnetic_atom": 2.5}, {"order": "spins opposed in all of the Ni1–Ni1 pairs at 3.96 Å and all at 9.33 Å (no moment on Ru)", "energy_meV_per_magnetic_atom": 2.6}]}, "structure": {"cell": {"a": 3.959, "c": 9.334}, "sites": [["Ca", "2g", 0, 0.5, 0.2621], ["Ni", "1a", 0, 0, 0], ["Ni", "2g", 0, 0.5, 0.6164], ["Ru", "1b", 0.5, 0.5, 0], ["P", "1c", 0.5, 0.5, 0.5], ["P", "1d", 0, 0, 0.5], ["P", "2g", 0, 0.5, 0.8627]], "relaxed_in": "r²SCAN", "starting_structure": "a calculated one from the Alexandria database"}, "ground_state": {"method": "r²SCAN", "program": "dft", "energy_above_hull_meV_per_atom": 73}, "notes_on_the_results": {"notes": ["By their coarse meshes of k-points, the list's energies can be several meV off.", "The magnetic order is undecided, since the lowest states are too close to rank with confidence. One of them has a net moment of 0.5 μB per formula unit, and the values are for another. Spins are parallel out to 8.85 Å, and opposed in all of the Ni1–Ni1 pairs at 9.33 Å and in all of the Ru–Ru pairs at 9.33 Å. The spins form alternating (001) layers, 9.3 Å apart. DFT often gives a metal weak moments that the real one lacks, so this one's may not be real.", "This is the lowest state found from ten collinear starts. The list's distances and energies, per magnetic atom, are from rougher runs with fewer k-points, on the structure relaxed from parallel spins. With the full k-points, and relaxed only where that promised a gain, this state lies 0.4 meV per magnetic atom below parallel spins. Relaxing this order promised next to no gain, so its structure is the one to which the parallel start relaxed. The list leaves out the state without moments, which lies at +3.6. The atoms that count as magnetic here are 1/3 of the Ni and all of the Ru."]}}